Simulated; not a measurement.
{"series": "O between two crystals of IrAl(110)", "what_changes": "its amount", "about": "These values are gathered from the members' own records, and the series may have further members that aren't given here. A pair of members is compared in the methods that have both. The methods disagree on it if two put it in opposite orders, each by more than any stated margin, and it's otherwise too close to tell if one is within that margin. Signs are counted likewise. A percentage is null where the mean size is within the margin. Agreement between methods doesn't show that they're right.", "quantities": [{"quantity": "the specific resistance at 300 K, in fΩ m²", "methods_and_checks": ["Landauer transmission at zero bias between perfect leads, by plane-wave DFT, with every method on one structure. The value is 1/G − (1/G₁ + 1/G₂)/2, where G₁ and G₂ are the ballistic conductances of the two leads alone. A join with foreign atoms is in the lowest form that was found with the conductors' faces free to rearrange, and not as a process would leave it. Leads of one conductor are aligned or twinned, so their clean join has no ordinary grain boundary and little or no resistance, whereas two conductors' has its own. Its values can differ twofold between nearly tied forms, or between repeats. This method missed its lab check. On sharp joins of 27 pairs of elemental metals, the main method differed from the resistances measured in cold, mostly sputtered multilayers by a factor of 1.8 on average, with 16 too high, and several off by over threefold. A magnet counted by a quarter of the sum of its two spins' resistances. Without the 4 pairs that mix most in those samples the mean factor was 1.6. Where two pairs' measurements differ by over 75%, it ordered them rightly 83% of the time. Through a layer of h-BN it was many orders of magnitude under the one measurement, whose transferred sheet may not have been in clean contact. We found no usable measurement for a conducting liner, a residue or a compound's join."], "members": [{"member": "about 3 O atoms per nm²", "note": "It has 3.2 per nm². From the bottom up, the repeat's layers of atoms around the O are 5 Al + 5 Ir / 5 Ir + 4 Al / 1 Al + 1 O / 4 Al + 4 Ir / 1 O / 5 Al + 5 Ir / 5 Al + 5 Ir, with 2.1, 1.4, 0.8, 0.8, 1.3 and 2.1 Å between their mean heights. The plane there that the fewest bonds between the leads' atoms cross has 88% as many as in the lower crystal, counting a bond as fading from 2.67 to 2.98 Å. Other forms, in r²SCAN: 5.55 (0.06 J/m² higher) and 4.97 (0.07 J/m² higher).", "r²SCAN": 4.91, "PBEsol": 4.69, "LAK": 5.59, "PBEsol+SOC": 6.18}, {"member": "about 7.5 O atoms per nm²", "note": "It has 7.9 per nm². From the bottom up, the repeat's layers of atoms around the O are 5 Al + 5 Ir / 5 Al + 5 Ir / 4 Al + 4 Ir + 1 O / 1 O / 4 Al + 4 Ir + 3 O (over 1.1 Å) / 5 Al + 5 Ir, with 2.1, 2.1, 0.9, 1.4 and 2.3 Å between their mean heights. The plane there that the fewest bonds between the leads' atoms cross has 40% as many as in the lower crystal, counting a bond as fading from 2.67 to 2.98 Å. Other forms, in r²SCAN: 13.9 (0.03 J/m² higher) and 11.5 (0.04 J/m² higher)."}, {"member": "about 15 O atoms per nm²", "note": "It has 15.8 per nm². From the bottom up, the repeat's layers of atoms around the O are 8 Ir + 2 Al (over 0.9 Å) / 4 Al + 1 O / 6 O + 2 Al (over 0.8 Å) / 4 Al + 3 O (over 0.7 Å) / 7 Ir + 3 Al (over 0.9 Å), with 2.0, 1.2, 1.3 and 2.2 Å between their mean heights. The plane there that the fewest bonds between the leads' atoms cross has 11% as many as in the lower crystal, counting a bond as fading from 2.67 to 2.98 Å. Other forms, in r²SCAN: 69.9 (0.01 J/m² higher, and with moments of up to 0.3 μB) and 87.9 (0.04 J/m² higher).", "r²SCAN": 176.0, "PBEsol": 118.0, "LAK": 225.0, "PBEsol+SOC": 106.0}]}, {"quantity": "the least work of separation that was found, with the foreign atoms free to take either face, in J/m²", "methods_and_checks": ["Plane-wave DFT, at 0 K, with the other methods as single points. A join with foreign atoms is in the lowest form that was found with the conductors' faces free to rearrange, and not as a process would leave it. Leads of one conductor are aligned or twinned, so their clean join has no ordinary grain boundary and little or no resistance, whereas two conductors' has its own. Its values can differ twofold between nearly tied forms, or between repeats. The work of separation is the least that was found for a cut at the join, with the foreign atoms free to take any place on either face, so a fast crack may need more. The leads' atoms only relax after each such move, though that can rebuild a face. None comes from or goes to the bulk on parting, so the faces keep any vacancies of the join. Works of adhesion missed our lab check, on 12 similar pairs, nearly all with Cu. Clean cells at 0 K differed from the measurements, most of which were made hot, by 99% of their size on average (10 too high)."], "members": [{"member": "about 3 O atoms per nm²", "note": "It has 3.2 per nm². From the bottom up, the repeat's layers of atoms around the O are 5 Al + 5 Ir / 5 Ir + 4 Al / 1 Al + 1 O / 4 Al + 4 Ir / 1 O / 5 Al + 5 Ir / 5 Al + 5 Ir, with 2.1, 1.4, 0.8, 0.8, 1.3 and 2.1 Å between their mean heights. The plane there that the fewest bonds between the leads' atoms cross has 88% as many as in the lower crystal, counting a bond as fading from 2.67 to 2.98 Å. On parting, 1 Al of the leads moved by over 1 Å (up to 1.5), and the work includes whatever that rebuilding gains.", "r²SCAN": 3.75, "PBEsol": 3.86, "RPBE": 2.97}, {"member": "about 7.5 O atoms per nm²", "note": "It has 7.9 per nm². From the bottom up, the repeat's layers of atoms around the O are 5 Al + 5 Ir / 5 Al + 5 Ir / 4 Al + 4 Ir + 1 O / 1 O / 4 Al + 4 Ir + 3 O (over 1.1 Å) / 5 Al + 5 Ir, with 2.1, 2.1, 0.9, 1.4 and 2.3 Å between their mean heights. The plane there that the fewest bonds between the leads' atoms cross has 40% as many as in the lower crystal, counting a bond as fading from 2.67 to 2.98 Å.", "r²SCAN": 2.81, "PBEsol": 2.88, "RPBE": 2.12}, {"member": "about 15 O atoms per nm²", "note": "It has 15.8 per nm². From the bottom up, the repeat's layers of atoms around the O are 8 Ir + 2 Al (over 0.9 Å) / 4 Al + 1 O / 6 O + 2 Al (over 0.8 Å) / 4 Al + 3 O (over 0.7 Å) / 7 Ir + 3 Al (over 0.9 Å), with 2.0, 1.2, 1.3 and 2.2 Å between their mean heights. The plane there that the fewest bonds between the leads' atoms cross has 11% as many as in the lower crystal, counting a bond as fading from 2.67 to 2.98 Å. On parting, 4 Al of the leads moved by over 1 Å (up to 2.5), and the work includes whatever that rebuilding gains.", "r²SCAN": 1.57, "PBEsol": 1.49, "RPBE": 1.11}], "agreement": {"margin": 0.05, "all methods": {"on_each_member's_sign": {"agree": 3, "disagree": 0}, "on_each_pair's_order": {"agree": 3, "disagree": 0}}, "PBEsol against r²SCAN": {"on_each_member's_sign": {"agree": 3, "disagree": 0}, "on_each_pair's_order": {"agree": 3, "disagree": 0}, "mean_difference": 0.0333, "mean_absolute_difference_as_percent_of_the_mean_size": 3.2, "mean_absolute_difference_in_changes_between_members_as_percent_of_their_mean_size": 8.7}, "RPBE against r²SCAN": {"on_each_member's_sign": {"agree": 3, "disagree": 0}, "on_each_pair's_order": {"agree": 3, "disagree": 0}, "mean_difference": -0.643, "mean_absolute_difference_as_percent_of_the_mean_size": 23.7, "mean_absolute_difference_in_changes_between_members_as_percent_of_their_mean_size": 14.7}}}]}